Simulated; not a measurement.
{"formula": "C14H8Ag2N8", "space_group": "P-1", "property": "Seebeck coefficient against doping and temperature", "of": {"carriers": "holes"}, "method": {"name": "Boltzmann equation at a constant relaxation time, on HSE06's bands with spin–orbit coupling, as our own script fitted them to its levels and r²SCAN's", "program": "The DFT code and BoltzTraP2 26.3.1", "known_error": "In our only tests with gaps over 1 eV in r²SCAN, on three oxides and TiCoSb, whose gaps reach 2.2 eV, it fell short of all 14 measured coefficients, typically by a third."}, "notes": ["BoltzTraP2 interpolated the bands from 251 k-points that symmetry leaves distinct, and misses further points near the edges by about 1 meV.", "Each mass is that of one parabolic band with as many holes and the same conductivity or Seebeck coefficient.", "While one sign of carrier conducts, the coefficient depends on how the relaxation time changes with energy, and not on its length. The second set of values has scattering in proportion to the density of states, which in doped crystals missed measurements by more, nearly always falling short, and sometimes had the wrong sign.", "The highest power factor is sought among the dopings of 10¹⁷ to 10²¹ per cm³ that give the coefficient the carriers' own sign, and leave the Fermi level within 0.5 eV of the gap.", "Doping only moves the Fermi level in the static crystal's bands, which is crude at 10²¹ per cm³. Phonon drag and polarons are left out, and whether the crystal can be so doped or so heated isn't calculated.", "The remaining notes are on the crystal's structure and ground state.", "The gap in r²SCAN+rVV10 is typically 20 to 30% too narrow, by our tests."], "caution": "Some of these results are doubtful; see the notes after them.", "structure": {"cell": {"a": 5.914, "b": 7.44, "c": 8.014, "alpha": 87.75, "beta": 84.53, "gamma": 80.66}, "sites": [["Ag", "2i", 0.1743, 0.1005, 0.3969], ["C", "2i", 0.0232, 0.4583, 0.9171], ["C", "2i", 0.0976, 0.6197, 0.3455], ["C", "2i", 0.1453, 0.5285, 0.1959], ["C", "2i", 0.2389, 0.3605, 0.8654], ["C", "2i", 0.2744, 0.2762, 0.7126], ["C", "2i", 0.2606, 0.9132, 0.0288], ["C", "2i", 0.3188, 0.8368, 0.7489], ["N", "2i", 0.108, 0.282, 0.609], ["N", "2i", 0.222, 0.9946, 0.153], ["N", "2i", 0.3358, 0.849, 0.6017], ["N", "2i", 0.3098, 0.8015, 0.9075], ["H", "2i", 0.2281, 0.6172, 0.4321], ["H", "2i", 0.3161, 0.4525, 0.1681], ["H", "2i", 0.3797, 0.3458, 0.944], ["H", "2i", 0.4401, 0.199, 0.6706]], "relaxed_in": "r²SCAN+rVV10", "starting_structure": "a measured one from the Crystallography Open Database"}, "values": {"net_doping_per_cm3": [1e+18, 1e+19, 1e+20, 1e+21], "seebeck_coefficient_microvolt_per_K": {"300 K": [716, 518, 320, 128], "600 K": [766, 567, 369, 168], "900 K": [785, 586, 388, 185]}, "seebeck_coefficient_with_scattering_by_density_of_states_microvolt_per_K": {"300 K": [682, 484, 291, 120], "600 K": [756, 558, 360, 164], "900 K": [782, 584, 385, 185]}, "seebeck_coefficient_by_axis_microvolt_per_K": {"best conducting": {"300 K": [719, 521, 324, 135], "600 K": [774, 575, 377, 176], "900 K": [791, 593, 394, 191]}, "second": {"300 K": [706, 508, 310, 107], "600 K": [742, 543, 344, 139], "900 K": [762, 564, 364, 161]}, "third": {"300 K": [727, 528, 331, 126], "600 K": [759, 560, 361, 154], "900 K": [776, 578, 378, 174]}}, "conductivity_over_relaxation_time_1e18_per_ohm_m_s": {"300 K": [0.009, 0.09, 0.89, 8.6], "600 K": [0.0079, 0.079, 0.78, 7.4], "900 K": [0.0068, 0.068, 0.67, 6.3]}, "conductivity_over_relaxation_time_by_axis_1e18_per_ohm_m_s": {"best conducting": {"300 K": [0.019, 0.19, 1.9, 19], "600 K": [0.018, 0.18, 1.8, 17], "900 K": [0.016, 0.16, 1.6, 15]}, "second": {"300 K": [0.0074, 0.074, 0.73, 6.7], "600 K": [0.0056, 0.056, 0.56, 4.9], "900 K": [0.0043, 0.043, 0.42, 3.7]}, "third": {"300 K": [0.00044, 0.0044, 0.044, 0.46], "600 K": [0.00039, 0.0039, 0.039, 0.36], "900 K": [0.00032, 0.0032, 0.032, 0.29]}}, "fermi_level_below_the_valence_band_top_eV": {"300 K": [-0.15, -0.09, -0.03, 0.05], "600 K": [-0.36, -0.24, -0.12, 0.02], "900 K": [-0.57, -0.39, -0.21, -0.02]}, "conductivity_mass_in_electron_masses": {"300 K": [3.1, 3.1, 3.2, 3.3], "600 K": [3.6, 3.6, 3.6, 3.8], "900 K": [4.2, 4.2, 4.2, 4.5]}, "seebeck_mass_in_electron_masses": {"300 K": [5.6, 5.6, 5.5, 4.9], "600 K": [4.1, 4.1, 4.1, 3.6], "900 K": [3.2, 3.2, 3.1, 2.8]}, "highest_power_factor_over_relaxation_time_1e10_W_per_m_K2_s": {"300 K": 15, "600 K": 21, "900 K": 22}, "doping_at_that_power_factor_per_cm3": {"300 K": 6e+20, "600 K": 8e+20, "900 K": 9e+20}, "seebeck_coefficient_at_that_power_factor_microvolt_per_K": {"300 K": 169, "600 K": 188, "900 K": 195}, "gap_of_these_bands_eV": 2.94}, "ground_state": {"method": "r²SCAN+rVV10", "program": "dft", "energy_above_hull_meV_per_atom": 308, "magnetic_order": "none"}, "notes_on_the_results": {"notes": ["The bands are r²SCAN's, corrected by a fit to HSE06's own levels at 37 k-points. Near the edges the fit misses a point that is left out of it by about 6 meV, on average.", "The bands have a gap of 2.94 eV, against a gap of 1.91 eV in r²SCAN with spin–orbit coupling.", "Within 0.3 eV of their top, the valence bands have maxima at the zone-boundary point k = (0.5, 0, 0) (one valley) and at the zone-boundary point k = (0.5, 0.5, 0) (one valley, 0.03 eV lower). Here k is in the reciprocal axes of the conventional cell. Valleys with a barrier of under 15 meV between them count as one.", "The values without an axis are for grains of all orientations side by side. In so low a symmetry the axes are the conductivity's principal ones, which are found anew at each doping and temperature. It can conduct under 5% as well along the third as it does at best, so the coefficient there is of little use.", "The remaining notes are on the crystal's structure and ground state.", "Its volume ends 8% smaller than in the measured structure from which it began. The calculation leaves out thermal and zero-point expansion."]}, "run_times": {"this_property": ["r²SCAN single point, 2 runs (32 atoms): 6 s (36 k-points) and 11 s (120 k-points) on 16 vCPUs (AMD EPYC).", "r²SCAN single point with band energies, 2 runs (32 atoms, 36 k-points): 14 s (bands at 59 k-points) and 18 s (bands at 112 k-points) on 16 vCPUs (AMD EPYC).", "r²SCAN+SOC single point with band energies, 5 runs (32 atoms, 36 k-points): from 22 s (bands at 7 k-points) to 55 s (bands at 105 k-points) on 16 vCPUs (AMD EPYC), summing to 3.2 min.", "Gaussian-process model of a hybrid's correction to the bands, 3 runs: 1 to 2 s each on 4 vCPUs (Intel Xeon), summing to 5 s.", "HSE06+SOC single point with band energies, 2 runs (32 atoms, 12 k-points, light settings): 2.0 min (bands at 12 k-points) and 2.4 min (bands at 18 k-points) on 16 vCPUs (AMD EPYC).", "BoltzTraP2, band interpolation and Boltzmann transport (32 atoms, 6 bands, 251 irreducible k-points): 4 s on 4 vCPUs (Intel Xeon).", "BoltzTraP2, band interpolation and search for valleys (32 atoms, 6 bands, 251 irreducible k-points): 2 s on 4 vCPUs (Intel Xeon).", "Together these used 2.2 vCPU-hours."]}}